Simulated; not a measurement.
{"formula": "Mg3Cu4Al2", "space_group": "C2/m", "property": "orbital make-up of the electronic states", "method": {"name": "r²SCAN, with Löwdin's projections of the states", "program": "our DFT code", "known_error": "In our tests on 61 crystals, our DFT code and VASP agreed within 0.05 eV on a centre and 1 point on a share nine times in ten, but another choice of orbitals often changes a share by 10 to 60% of itself, and typically moves a centre by 0.1 eV, or by 0.3 for an early metal's d and 0.7 for a metal's p."}, "notes": ["Our DFT code projects the states on free atoms' orbitals, made orthogonal by Löwdin's method, and our own script averages over energy, so counts and shares are approximate.", "A shell's centre is the mean energy of the middle 80% of its filled states, over all its element's atoms, and its marks are the means around their 10% and 90% points. Its count includes its share of the bonds, so a formally empty shell has one too.", "Energies are from the Fermi level, and states are counted down to −12 eV, or −17 for Al 3p. A shell may have gaps between its marks, so its centre is a mean and needn't be a level. Weight in a distant band can pull a mark far out, and the centre too.", "Densities of states are of both spins, and are converged to about 5%, except beside narrow peaks and in dips. Those at the Fermi level are averaged over about 0.1 eV, so beside a steep edge they take in its tail."], "caution": "Some of these results are doubtful; see the notes after them.", "structure": {"cell": {"a": 8.721, "b": 5.057, "c": 12.195, "beta": 90.6}, "sites": [["Mg", "4i", 0.1633, 0, 0.2175], ["Mg", "4i", 0.1661, 0, 0.46], ["Mg", "4i", 0.4939, 0, 0.1298], ["Cu", "4e", 0.25, 0.25, 0], ["Cu", "4i", 0.3362, 0, 0.6635], ["Cu", "8j", 0.0853, 0.2497, 0.6648], ["Al", "2a", 0, 0, 0], ["Al", "2d", 0, 0.5, 0.5], ["Al", "4i", 0.1772, 0, 0.8276]], "relaxed_in": "r²SCAN", "starting_structure": "a calculated one from the Materials Project"}, "values": {"filled_shells": {"Cu 3d": {"electrons_per_atom": 9.8, "centre_eV": -3.55, "lower_mark_eV": -4.6, "upper_mark_eV": -2.5}, "Al 3p": {"electrons_per_atom": 3.2, "centre_eV": -3.48, "lower_mark_eV": -6.7, "upper_mark_eV": -0.7}}, "states_at_the_fermi_level_per_eV_per_atom": 0.25, "mean_states_per_eV_per_atom_in_ranges_from_the_fermi_level": {"−1.5 to 0 eV": 0.32, "−0.3 to 0 eV": 0.22, "0 to 0.3 eV": 0.25, "0 to 1.5 eV": 0.24}, "shares_at_the_fermi_level_percent": {"Al 3p": 35, "Cu 3d": 12, "the rest": 53}, "states_at_the_fermi_level_per_eV_per_atom_of_its_element": {"Cu 3d": 0.067, "Al 3p": 0.39}}, "ground_state": {"method": "r²SCAN", "program": "our DFT code", "energy_above_hull_meV_per_atom": 0, "magnetic_order": "none"}, "notes_on_the_results": {"notes": ["Within 1.5 eV of the Fermi level the density of states, per eV and atom and averaged over about 0.1 eV, is highest (0.42) at −0.75 eV. Within 1.5 eV of the Fermi level it is lowest (0.17) at +0.90 eV.", "The rest of the states lies in shells that aren't named, such as most elements' outer s, or in no orbital, as between the atoms. At the Fermi level it is so large that the named shells are a poor description. Most metals' empty p shells aren't projected on, so their neighbours' counts and shares take in part of that weight.", "The remaining notes are on the crystal's structure and ground state.", "Learned potentials relaxed some other structures of this formula and put them higher, and DFT didn't calculate them, so one may still be lower."]}, "run_times": {"this_property": ["Our DFT code, r²SCAN single point with density of states (18 atoms, 192 k-points, 1,350-point k-mesh for the density of states): 37 s on 16 vCPUs (AMD EPYC)."]}}